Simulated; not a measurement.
{"formula": "Li2SrBr4", "space_group": "C2/m", "property": "refractive index and optical absorption", "method": {"name": "r²SCAN+rVV10 by independent particles, moved to HSE06's gap, without excitons, local fields, phonons or spin–orbit coupling", "program": "dft", "known_error": "In our tests on 54 crystals with direct gaps over 1.2 eV, it missed the refractive index measured below the gap by 3% on average, while Abbe numbers were about a quarter too high, and absorption near the edge was often only half the measured."}, "notes": ["The onsets rest on HSE06's gap, which is too narrow in such halides, and leave out excitons, which lower a real edge and so take back part of that error. In our tests on five, that gap lay from 1.5 eV under the measured edge of absorption to 0.3 above it.", "The remaining notes are on the crystal's structure and ground state.", "The gap of a halide in r²SCAN+rVV10 is typically 25 to 35% too narrow, by our tests."], "caution": "Some of these results are doubtful; see the notes after them.", "values": {"refractive_index_at_long_wavelengths": 1.7, "electronic_permittivity": 2.89, "refractive_index_at_589_nm": 1.73, "refractive_index_at_589_nm_by_polarisation": {"at 25° from c": 1.72, "at 11° from a": 1.73, "along b": 1.74}, "birefringence_at_long_wavelengths": 0.022, "birefringence_at_589_nm": 0.023, "abbe_number": 37, "onset_of_direct_absorption_at_1_per_μm_eV": 5.89, "onset_above_band_gap_eV": 0.09, "onset_of_direct_absorption_at_10_per_μm_eV": 6.64, "direct_absorption_at_589_nm_per_μm": 0, "efficiency_of_an_ideal_solar_cell_0.5_μm_thick_by_direct_absorption_percent": 0.0}, "structure": {"cell": {"a": 13.768, "b": 4.494, "c": 6.94, "beta": 104}, "sites": [["Li", "4i", 0.3173, 0, 0.402], ["Sr", "2a", 0, 0, 0], ["Br", "4i", 0.1332, 0, 0.4232], ["Br", "4i", 0.3702, 0, 0.0858]], "relaxed_in": "r²SCAN+rVV10", "starting_structure": "a calculated one from the Alexandria database"}, "ground_state": {"method": "r²SCAN+rVV10", "program": "dft", "energy_above_hull_meV_per_atom": 53, "magnetic_order": "none"}, "notes_on_the_results": {"notes": ["Every transition is moved up by 0.61 eV, which makes the least direct gap 5.79 eV, as in HSE06. That is also its band gap.", "The transition across r²SCAN+rVV10's least direct gap, at Γ, is allowed: its Kane energy 2|p|²/m is 2.73 eV, as a mean over polarisations.", "Some polarisation reaches 1 per μm at 5.81 eV, and at 6.06 eV all of them do, a spread of 0.25 eV. The first polarisation lies at 35° from a and the last at 23° from c, 88° apart.", "Up to 13 eV, the mean ε₂, smoothed by 0.1 eV, has peaks of 4.9 at 8.0 eV and 4.7 at 9.6 eV.", "Spin–orbit coupling, which is left out, narrows the band gap by 0.10 eV, and may move the onsets by as much.", "The remaining notes are on the crystal's structure and ground state.", "Learned potentials relaxed some other structures of this formula and put them higher, and DFT didn't calculate them, so one may still be lower."]}, "run_times": {"this_property": ["HSE06 single point with band energies (7 atoms, 36 k-points, bands at 3 k-points): 10 s on 16 vCPUs (AMD EPYC).", "r²SCAN+rVV10 single point with independent-particle optics (7 atoms, 80 k-points, 65 bands, k·p interpolation between the k-points): 31 s on 4 vCPUs (AMD EPYC).", "r²SCAN+rVV10 single point with independent-particle optics (7 atoms, 80 k-points, 1 k-point for the optics, 26 empty bands): 14 s on 4 vCPUs (AMD EPYC).", "Together these used 5.7 vCPU-minutes."]}}